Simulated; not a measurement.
{"formula": "MgGeAs2", "space_group": "I-42d", "property": "vacancy", "of": {"defect": "Ge vacancy", "ends_as": "As on Ge's site beside a vacancy of As", "charge": 0}, "method": {"name": "r²SCAN supercell, relaxed in a fixed cell", "program": "dft", "known_error": "In 25 pure metals the vacancy's energy was 0.3 eV from the measured one on average and up to 1.1 eV off, and five vacancies other than O's in compounds with a gap were 0.2 to 1.1 eV too low; no alloy or metallic compound was checked, and of magnetic compounds only two oxides, whose O vacancies were 0.3 and 0.9 eV too high."}, "notes": ["It is in a supercell of 64 atoms that repeats every 11.9 Å.", "In the compound the chemical potential of Ge is at most its element's, and wherever it is lower, the vacancy costs less by as much.", "Only the neutral defect was calculated, though in a crystal with a gap a charged one may cost less.", "The remaining notes are on the crystal's structure and ground state.", "The gap in r²SCAN is typically 20 to 30% too narrow, by our tests."], "caution": "Some of these results are doubtful; see the notes after them.", "values": {"formation_energy_with_its_atom_put_in_its_element_eV": 1.97, "element_as": "Ge (space group Fd-3m)", "change_of_net_moment_muB": 0.0}, "structure": {"cell": {"a": 5.962, "c": 11.097}, "sites": [["Mg", "4a", 0, 0, 0], ["Ge", "4b", 0, 0, 0.5], ["As", "8d", 0.2752, 0.25, 0.125]], "relaxed_in": "r²SCAN", "starting_structure": "a calculated one from the Materials Project"}, "ground_state": {"method": "r²SCAN", "program": "dft", "energy_above_hull_meV_per_atom": 8, "magnetic_order": "none"}, "notes_on_the_results": {"notes": ["With no atom moved, it would take 4.45 eV in a run without spin, and perhaps far less with spin.", "Relaxing moves the nearest atoms: 4 As by between 2.24 Å inwards and 0.08 Å outwards. One As atom moves into the empty site and leaves its own, so the defect is an antisite beside a vacancy of As. The distances that shorten by 0.4 Å or more, to under 3.6 Å, are 3 As–As from 3.98 to 2.47 Å and 1 Ge–Mg from 4.07 to 3.35 Å.", "The crystal's gap in r²SCAN is 1.22 eV, and the vacancy leaves no level deep in it, and no free electrons or holes.", "A learned potential (PET-OMat) gave DFT its first guess. It also pushed the atoms around this vacancy to look for other minima, and the lowest that it reached in that way led DFT to the form that counts. Such a search can miss a still lower one. Four further starting structures for DFT had a new bond or two between the vacancy's anions. Those gave no clearly lower form. Also relaxed: the same site from its first guess, 1.40 eV higher (its largest move is As's 0.71 Å and its shortest new contact is As–As at 2.60 Å)."]}, "run_times": {"this_property": ["The learned potential PET-OMat, relaxations of a supercell with a vacancy (63 atoms, 1 defect position): 48 s on 16 vCPUs (AMD EPYC).", "r²SCAN relaxation in a fixed cell, 8 runs (9 k-points): from 39 s (63 atoms, 6 steps) to 2.8 min (63 atoms, 12 steps) on 16 vCPUs (AMD EPYC), summing to 11 min.", "r²SCAN single point, 16 runs (63 atoms): from 21 s (9 k-points) to 96 s (9 k-points, spin-polarised) on 16 vCPUs (AMD EPYC), summing to 17 min.", "r²SCAN single point, 2 runs (8 atoms): 4 s (72 k-points) and 28 s (128 k-points) on 4 vCPUs (AMD EPYC).", "Together these used 7.5 vCPU-hours.", "Its runs, timed or not, include those on the perfect crystal, but not any shared ones behind its element's energy."]}}